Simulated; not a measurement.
{"formula": "Sc8Ni2In", "space_group": "C2/m", "property": "relaxed structure and formation energy", "method": {"name": "r²SCAN", "program": "dft", "known_error": "On alloys and other crystals with few anions or none in our tests, it missed measured formation enthalpies by 0.05 eV per atom and volumes by 1.5% on average. Its competing phases and elements may have used any of our builds. Put on one zero, their energies agreed within 0.13 meV per atom in nine of ten, but about one magnetic run in fifty ended in another state."}, "notes": ["A learned potential took the relaxation's first steps, and DFT finished it. No distortion of lower symmetry was looked for, except any that an order of spins or orbitals brings, so the crystal may be unstable against one.", "The hull is built from a list of measured and predicted phases of these elements, in the same method. Most of those were relaxed by a learned potential and then loosely by DFT, which in a few left the potential's cell as it was.", "In our tests the cohesive energies of 22 transition metals missed by 0.4 eV per atom on average, and a compound carries its elements' errors in proportion.", "The states at the Fermi level are averaged over about 0.1 eV.", "A label such as Sc1 counts that element's sites, in the structure's order.", "The formation energy is relative to hcp Sc (ferromagnetic in r²SCAN, unlike the real metal; the moments lower that metal by about 40 meV per Sc atom), ferromagnetic fcc Ni and tetragonal In.", "Our list of phases has no other structure of this formula, so none was compared.", "r²SCAN can give a metal moments that are too large, or that the real one lacks, and can choose the wrong order."], "structure": {"cell": {"a": 8.295, "b": 12.425, "c": 4.749, "beta": 102.92}, "sites": [["Sc", "4g", 0, 0.252, 0], ["Sc", "4i", 0.3865, 0, 0.1999], ["Sc", "8j", 0.1966, 0.1291, 0.5767], ["Ni", "4h", 0, 0.316, 0.5], ["In", "2a", 0, 0, 0]], "relaxed_in": "r²SCAN", "before_relaxation": {"source": "a calculated one from the Alexandria database", "space_group": "C2/m", "cell": {"a": 8.191, "b": 12.521, "c": 4.834, "beta": 103.98}, "sites": [["Sc", "4g", 0, 0.2498, 0], ["Sc", "4i", 0.3909, 0, 0.1976], ["Sc", "8j", 0.2004, 0.1278, 0.5762], ["Ni", "4h", 0, 0.3116, 0.5], ["In", "2a", 0, 0, 0]]}}, "values": {"formation_energy_eV_per_atom": -0.235, "energy_above_hull_meV_per_atom": 92, "cohesive_energy_eV_per_atom": 4.23, "band_gap_eV": 0.0, "states_at_fermi_level_per_eV_per_atom": 0.84, "unenhanced_sommerfeld_coefficient_mJ_per_K2_per_mol_of_atoms": 1.99, "density_g_per_cm3": 4.12, "volume_Å3_per_atom": 21.68, "magnetic_order": "ferromagnetic", "kind_of_order_is_decided_in_this_method": true, "net_moment_μB_per_formula_unit": 3.04, "dimensions_of_bonding": 3, "is_polar": false, "nearest_neighbours_Å": {"Sc–Ni": 2.5, "Sc–In": 3.13}, "neighbours": {"Sc1": "2 Ni at 2.50 Å (143° apart), 1 In at 3.13 Å and 8 Sc (2 at 3.21, 4 at 3.24 and 2 at 3.42 Å)", "Sc2": "2 Ni at 2.75 Å, 8 Sc at 2.96 to 3.42 Å and 1 In at 3.13 Å", "Sc3": "2 Ni at 2.71 and 2.81 Å, 8 Sc at 3.08 to 3.42 Å and 2 In at 3.28 Å", "Ni": "8 Sc at 2.50 to 2.81 Å [distorted square antiprism]", "In": "12 Sc (4 at 3.13 and 8 at 3.28 Å) [cuboctahedron]"}, "lowest_mixture_of_other_formulas": [{"formula": "Sc12Ni5In", "space_group": "Immm", "share_of_atoms": 0.654, "formation_energy_eV_per_atom": -0.371, "structure_is_from": "Alexandria"}, {"formula": "Sc3In", "space_group": "P6_3/mmc", "share_of_atoms": 0.218, "formation_energy_eV_per_atom": -0.382, "structure_is_from": "the Materials Project"}, {"formula": "Sc", "share_of_atoms": 0.127}], "energy_above_that_mixture_meV_per_atom": 92}, "run_times": {"relaxation_and_ground_state": ["The learned potential PET-OMat, first guess at the structure, which DFT may not use (11 atoms): 6 s on 4 vCPUs (AMD EPYC).", "r²SCAN single point, 2 runs (11 atoms): 21 s (160 k-points, light settings) and 43 s (45 k-points, spin-polarised) on 4 vCPUs (Intel Xeon).", "r²SCAN single point, 21 runs (spin-polarised): from 13 s (11 atoms, 160 k-points, light settings) to 1.9 min (22 atoms, 192 k-points) on 16 vCPUs (Intel Xeon), summing to 16 min.", "r²SCAN relaxation (11 atoms, 175 k-points, spin-polarised, 6 steps): 43 s on 16 vCPUs (Intel Xeon).", "r²SCAN single point with band energies (11 atoms, 384 k-points, bands at 277 k-points, spin-polarised): 88 s on 16 vCPUs (Intel Xeon).", "Together these used 4.9 vCPU-hours."]}}